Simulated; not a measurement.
{"formula": "Li3Au3Zn2", "space_group": "Immm", "property": "relaxed structure and formation energy", "method": {"name": "r²SCAN", "program": "our DFT code", "known_error": "On alloys and other crystals with few anions or none in our tests, it missed measured formation enthalpies by 0.05 eV per atom and volumes by 1.5% on average. Its competing phases and elements may have used any of our builds. Put on one zero, their energies agreed within 0.13 meV per atom in nine of ten, but about one magnetic run in fifty ended in another state."}, "notes": ["A learned potential took the relaxation's first steps, and DFT finished it. No distortion of lower symmetry was looked for, except any that an order of spins or orbitals brings, so the crystal may be unstable against one.", "The values with spin–orbit coupling rest on a further run, with no atom moved. All the others leave it out. In our tests on six compounds, our DFT code and VASP differed by 0.01 eV per atom on average in the coupling's effect on the formation energy.", "The hull is built from a list of measured and predicted phases of these elements, in the same method. Most of those were relaxed by a learned potential and then loosely by DFT, which in a few left the potential's cell as it was.", "In our tests the cohesive energies of 22 transition metals missed by 0.4 eV per atom on average, and a compound carries its elements' errors in proportion.", "The states at the Fermi level are averaged over about 0.1 eV.", "A label such as Li1 counts that element's sites, in the structure's order.", "The formation energy is relative to bcc Li, fcc Au and hcp Zn."], "structure": {"cell": {"a": 3.867, "b": 3.945, "c": 15.545}, "sites": [["Li", "2a", 0, 0, 0], ["Li", "4j", 0.5, 0, 0.3755], ["Au", "2c", 0.5, 0.5, 0], ["Au", "4j", 0.5, 0, 0.1323], ["Zn", "4i", 0, 0, 0.2514]], "relaxed_in": "r²SCAN", "before_relaxation": {"source": "a calculated one from the Alexandria database", "space_group": "Immm", "cell": {"a": 3.795, "b": 4.052, "c": 15.942}, "sites": [["Li", "2a", 0, 0, 0], ["Li", "4j", 0.5, 0, 0.3757], ["Au", "2c", 0.5, 0.5, 0], ["Au", "4j", 0.5, 0, 0.1313], ["Zn", "4i", 0, 0, 0.2522]]}}, "values": {"formation_energy_eV_per_atom": -0.454, "energy_above_hull_meV_per_atom": 2, "cohesive_energy_eV_per_atom": 2.7, "band_gap_eV": 0.0, "states_at_fermi_level_per_eV_per_atom": 0.22, "unenhanced_sommerfeld_coefficient_mJ_per_K2_per_mol_of_atoms": 0.53, "density_g_per_cm3": 10.4, "volume_Å3_per_atom": 14.82, "magnetic_order": "none", "formation_energy_with_spin_orbit_eV_per_atom": -0.466, "band_gap_with_spin_orbit_eV": 0.0, "states_at_fermi_level_with_spin_orbit_per_eV_per_atom": 0.22, "dimensions_of_bonding": 3, "is_polar": false, "nearest_neighbours_Å": {"Au–Zn": 2.68, "Li–Zn": 2.73, "Li–Au": 2.74}, "neighbours": {"Li1": "8 Au (4 at 2.76 and 4 at 2.82 Å) and 4 Li at 2.76 Å [cuboctahedron]", "Li2": "4 Zn (2 at 2.73 and 2 at 2.79 Å), 6 Au (2 at 2.74 and 4 at 2.76 Å) and 2 Li at 2.76 Å [cuboctahedron]", "Au1": "8 Li (4 at 2.74 and 4 at 2.76 Å) and 4 Au at 2.85 Å [cuboctahedron]", "Au2": "4 Zn at 2.68 Å, 6 Li (4 at 2.76 and 2 at 2.82 Å) and 2 Au at 2.85 Å [cuboctahedron]", "Zn": "4 Au at 2.68 Å, 4 Li (2 at 2.73 and 2 at 2.79 Å) and 4 Zn at 2.76 Å [cuboctahedron]"}, "lowest_mixture_of_other_formulas": [{"formula": "LiAuZn2", "space_group": "Fm-3m", "share_of_atoms": 0.5, "formation_energy_eV_per_atom": -0.38, "structure_is_from": "the Materials Project"}, {"formula": "LiAu", "space_group": "Pmma", "share_of_atoms": 0.5, "formation_energy_eV_per_atom": -0.534, "structure_is_by_analogy": true}], "energy_above_that_mixture_meV_per_atom": 2}, "notes_on_the_results": {"notes": ["Another structure of this formula, one built by analogy with a form of Li₃Au₃In₂, in space group R3m, is level with the crystal, and has nearly the same volume.", "The relaxed crystal is itself among the listed phases, one from Alexandria.", "No lower state came from starting with parallel spins."]}, "run_times": {"relaxation_and_ground_state": ["The learned potential PET-MAD, first guess at the structure, which DFT may not use (8 atoms): 14 s on 4 vCPUs (AMD EPYC).", "Our DFT code, r²SCAN single point, 5 runs (8 atoms): from 8 s (64 k-points, spin-polarised) to 27 s (800 k-points) on 4 vCPUs (Intel Xeon), summing to 72 s.", "Our DFT code, r²SCAN relaxation (8 atoms, 320 k-points, 6 steps): 8 s on 16 vCPUs (Intel Xeon).", "Our DFT code, r²SCAN single point with band energies (8 atoms, 392 k-points, bands at 296 k-points): 11 s on 16 vCPUs (Intel Xeon).", "Our DFT code, r²SCAN single point with density of states (8 atoms, 243 k-points, 1,944-point k-mesh for the density of states): 11 s on 16 vCPUs (Intel Xeon).", "Our DFT code, r²SCAN+SOC single point with density of states (8 atoms, 243 k-points, 1,944-point k-mesh for the density of states): 27 s on 16 vCPUs (Intel Xeon).", "Together these used 21 vCPU-minutes."]}}